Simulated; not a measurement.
{"formula": "Bi2O2(SeO4)", "space_group": "Ccce", "property": "point defect", "of": {"defect": "La on Bi's site"}, "method": {"name": "r²SCAN supercell at one k-point, searched from several starting structures in PBEsol, relaxed in VASP, given its energies by single points in our DFT code, corrected for its size, and set against HSE06's band edges", "program": "VASP 6.6.1 for the supercells' structures, with our DFT code for their energies, our DFT code for the band edges and the permittivity, and pydefect 0.10.1 for the correction", "known_error": "This sort of defect wasn't checked systematically, but donors' levels deeper than 0.1 eV were 0.4 eV from measured ones on average, and anion vacancies' 0.6 eV, and localised holes were up to 0.8 eV too deep; formation energies were 0.5 eV off for Schottky and Frenkel pairs, nearly all in halides, and a like calculation of neutral oxygen vacancies was 0.8 eV off. All those tests but the oxygen vacancies' had VASP's energies for the supercells, and not our DFT code's. The cells weren't relaxed again in our DFT code, which would usually change the energies only slightly."}, "notes": ["Charges from +4 to −2 were calculated, in a supercell of 72 atoms whose images lie 10.0 Å apart. There, at one mean-value k-point, away from Γ, VASP relaxed 22 defect structures with PBEsol, and then, with r²SCAN, the best at each charge that the defect held. A relaxation stops, often at its first step in the second functional, once it is predicted to gain under 4 meV more in the first or 8 meV in the second, and that gain is counted. One that runs out of steps may have up to 50 meV left. The size correction (after Kumagai and Oba) uses a static permittivity of 23 to 63 by axis.", "Where La has a partly filled d or f shell, its levels are less sure, since r²SCAN misplaces such a shell.", "The remaining notes are on the crystal's structure and ground state.", "With spin–orbit coupling a gap in r²SCAN is usually too narrow, so it needn't be nearer the real one than the gap without."], "caution": "Some of these results are doubtful; see the notes after them.", "structure": {"origin_choice": 2, "cell": {"a": 5.727, "b": 15.221, "c": 5.746}, "sites": [["Bi", "8f", 0, 0.5788, 0.25], ["Se", "4a", 0, 0.25, 0.25], ["O", "8h", 0.25, 0, 0.0116], ["O", "16i", 0.1569, 0.1803, 0.4063]], "relaxed_in": "r²SCAN", "starting_structure": "a guess, made by putting other elements into another crystal's structure, and relaxing or resizing it with learned potentials"}, "values": {"host_band_gap_eV": 3.53, "stable_charges": null, "transition_levels": [{"charges": "+3/+2", "above_valence_band_eV": null, "below_conduction_band_eV": null}, {"charges": "+2/+1", "above_valence_band_eV": null, "below_conduction_band_eV": null}, {"charges": "+1/0", "above_valence_band_eV": null, "below_conduction_band_eV": null}], "formation_energy_with_fermi_level_at_valence_band_top_eV": {"+3": null, "+2": null, "+1": null, "0": 0.15}, "formation_energy_with_fermi_level_in_mid_gap_eV": 0.15, "growth_for_these_energies": {"chemical_potentials_from_elements_at_0_K_eV": {"La": -10.0, "Bi": -3.07}, "in_equilibrium_with": ["the phases into which the crystal would decompose, in its place", "solid Bi₁₄O₁₆(SeO₄)₅ (structure by analogy)", "solid Bi₂O(SeO₄)₂ (structure by analogy)", "solid Bi₂O₂(SeO₃) from the Materials Project", "solid La₂(SeO₄)₃ (structure by analogy)"]}, "unpaired_electrons": {"+3": null, "+2": 0, "+1": 1, "0": 0}}, "ground_state": {"method": "r²SCAN", "program": "our DFT code", "energy_above_hull_meV_per_atom": 9, "magnetic_order": "none"}, "notes_on_the_results": {"notes": ["Aligned by the mean electrostatic potential, HSE06's valence-band top lies 0.53 eV below r²SCAN's, and its conduction-band bottom 0.29 eV above r²SCAN's, whose gap is 2.70 eV with the supercell's settings. These values leave out spin–orbit coupling, which narrows the ground state's gap by 0.48 eV. Unless it is said below, a deep level stays put while those edges move, so its depth changes by that edge's shift.", "The formation energies and levels are from single points in our DFT code with r²SCAN, at the same k-point, on the structures that VASP relaxed: the perfect cell's and the defect's at charges of +3, +2, 0, −1 and −2, and also as the trapped hole distorts it. The elements' energies are our DFT code's too, as the chemical potentials are. The structures, the spins, the orbitals that decide which states count and the relaxation that follows a capture are VASP's. So are r²SCAN's own gap and band edges above, and the energy by which the perfect crystal traps a carrier, which therefore compares only roughly with the energies here.", "At a charge of 0, it has 8 O at 2.45 to 2.57 Å, where Bi had 8 O at 2.32 to 2.66 Å. At a charge of −2, it has 8 O at 2.45 to 2.63 Å, where Bi had 8 O at 2.32 to 2.66 Å. At a charge of +3, with one unpaired electron and 90% of the atoms' spin on two O, it has 8 O at 2.41 to 2.57 Å, where Bi had 8 O at 2.32 to 2.66 Å, and lies 0.5 Å off the site, and one O atom has moved 0.9 Å off its site, and two O have formed a bond of 1.36 Å. At a charge of +1 the defect has the localised hole. It is shared by two O, which close from 2.61 to 2.13 Å and hold 43% and 39% of its orbital.", "By these energies the crystal can't form from O₂ at 1000 K and 1 bar (−1.10 eV for O), so, of the growths that its competing phases allow, the one that needs the least of that gas is taken, whether or not it is the best. These energies put the crystal 9 meV per atom above its competing phases of other formulas, which is within the functional's error, so it is taken as level with them, which narrows the chemical potentials' range or fixes them.", "At a charge of −2, but for the move of the conduction-band bottom to HSE06's, electrons are bound hardly more deeply than in the perfect crystal, if at all, and may lie on the host. So that charge isn't counted. The closed shell at a charge of +2 came out unstable beside a stable open one, from whose structure it wasn't started. So a lower form or spin of it may have been missed, and its energy and levels aren't settled. A hole traps itself beside it by 0.57 eV, and in the perfect crystal by 0.65 eV, both by VASP, so the defect hardly binds it, and the energy and levels at a charge of +1 aren't counted. Whether a charge more negative than 0 is stable isn't known, since that turns on an energy that this method can't give.", "These numbers aren't settled, and are only for information. With the Fermi level at the valence-band top, the formation energy came out at −0.54 eV at a charge of +2, −0.40 eV at +1, 3.46 eV at −1 and 5.54 eV at −2. A localised carrier's energy is from an orbital of the distorted cell without it, and moves with its band edge from r²SCAN to HSE06.", "With the Fermi level near enough to the valence-band top its energy is below zero, so it would form until it had pushed the Fermi level back.", "An electron that might trap itself beside it wasn't sought. This La has its usual valence at a charge of 0, so at −2 the last electrons may be trapped on the host's atoms beside it. Only the nearest neighbours are listed, so longer bonds may be left out. In such a compound of Bi, HSE06's gap may be too wide as well as too narrow, and the levels' depths err with it. The edges' error also passes into the formation energies of charged states, and of those with a shallow or localised carrier.", "With two or more holes, this defect may have a lower structure than the search found, since the atoms around it can then bond or move in more ways than were tried. So the values that this is likeliest to change aren't given, and the others are for the structures that were found.", "The remaining notes are on the crystal's structure and ground state.", "Without spin–orbit coupling, a wide gap in r²SCAN of an oxide of Bi is typically within about 10% of the measured edge of absorption."]}, "run_times": {"this_property": ["Our DFT code, r²SCAN single point, 2 runs (18 atoms): 10 s (36 k-points) and 22 s (160 k-points) on 4 vCPUs (AMD EPYC).", "Our DFT code, HSE06 single point with band energies (18 atoms, 36 k-points, bands at 3 k-points): 70 s on 16 vCPUs (AMD EPYC).", "Our DFT code, r²SCAN single point with band energies (18 atoms, 72 k-points, bands at 4 k-points): 17 s on 4 vCPUs (AMD EPYC).", "Our DFT code, r²SCAN DFPT Γ-point phonons, permittivity and Born charges with their ground state (18 atoms, 75 k-points, further k-points of its own for the field's response): 56 s on 16 vCPUs (AMD EPYC).", "pydefect, finite-size charge corrections, 32 runs: 1 to 5 s each on 4 vCPUs, summing to 80 s.", "Our DFT code, r²SCAN single point, 7 runs (72 atoms, 1 k-point): from 45 s to 2.1 min (spin-polarised, charged cell) on 4 vCPUs (Intel Xeon), summing to 8.4 min.", "Our DFT code, r²SCAN single point with band energies (18 atoms, 72 k-points, bands at 14 k-points): 53 s on 4 vCPUs (Intel Xeon).", "Its runs, timed or not, include those on the perfect crystal, and any on an element, but not those behind its hull of competing phases."]}}